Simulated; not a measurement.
{"formula": "Zr3Pd3ZnIn2", "space_group": "Amm2", "property": "Bader charges", "method": {"name": "r²SCAN, with Bader's analysis of the density", "program": "our DFT code", "known_error": "In our tests on over 100 crystals, our DFT code's and VASP's mean charges of an element differed by 0.01 e in the median, and by about 0.3 e at most, in perchlorates, where our DFT code's match a calculation with all the electrons."}, "notes": ["Sites are numbered by element in the order of the structure's list, and are given only where an element's atoms differ by 0.05 e or more.", "A Bader charge is not an oxidation state: in a salt it's usually smaller, and in an alloy it also counts how the atoms share the space.", "Our own script averages the atoms' charges, and gives any maximum of the density on a bond between two like atoms of a non-metal or metalloid to those atoms.", "Electrons between the atoms, as in an electride, count as an atom's unless the density has a maximum there."], "values": {"mean_charges_e": {"Zr": 1.6, "Pd": -1.43, "Zn": -0.21, "In": -0.15}, "charges_of_unlike_sites_e": {"Pd1": -1.15, "Pd2": -1.58}, "mean_basin_volumes_Å3": {"Zr": 15.0, "Pd": 22.2, "Zn": 15.6, "In": 20.7}}, "structure": {"cell": {"a": 3.478, "b": 12.988, "c": 7.456}, "sites": [["Zr", "2a", 0, 0, 0], ["Zr", "4d", 0, 0.1909, 0.3789], ["Pd", "2a", 0, 0, 0.5646], ["Pd", "4e", 0.5, 0.1663, 0.0909], ["Zn", "2b", 0.5, 0, 0.308], ["In", "4e", 0.5, 0.1322, 0.7231]], "relaxed_in": "r²SCAN", "starting_structure": "a calculated one from the Open Quantum Materials Database"}, "ground_state": {"method": "r²SCAN", "program": "our DFT code", "energy_above_hull_meV_per_atom": 4, "magnetic_order": "none"}, "run_times": {"this_property": ["Our DFT code, r²SCAN single point with Bader charges (9 atoms, 540 k-points): 61 s on 4 vCPUs (AMD EPYC)."]}}